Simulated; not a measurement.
{"formula": "La4As2O3S6", "space_group": "Iba2", "property": "spin–orbit splittings at the band edges", "method": {"name": "r²SCAN with spin–orbit coupling", "program": "dft", "known_error": "In our tests on 11 semiconductors with no atom heavier than tellurium, r²SCAN's split-off energies were typically 5% under the measured ones (in Carrier and Wei, arXiv:cond-mat/0403409), while its gaps are usually too narrow, and its spin splittings have had only one test against measurement (Sakano et al., arXiv:1205.3005)."}, "notes": ["The bands, and so the gap, were made self-consistent with spin–orbit coupling, with no atom moved.", "Coordinates of k are in the reciprocal axes of the conventional cell.", "The remaining notes are on the crystal's structure and ground state.", "The gap in r²SCAN is typically 20 to 30% too narrow, by our tests."], "values": {"r²SCAN_gap_without_the_coupling_eV": 2.15, "r²SCAN_gap_with_the_coupling_eV": 2.15, "valence_top_at": "Γ", "conduction_bottom_at": "zone-boundary point k = (0, 1, 0)", "valence_spin_splitting_meV": 0, "valence_spin_splitting_coefficient_α_eV_Å": "under 0.05", "conduction_spin_splitting_meV": 0, "conduction_spin_splitting_coefficient_α_eV_Å": "under 0.05"}, "structure": {"cell": {"a": 12.142, "b": 19.193, "c": 5.887}, "sites": [["La", "8c", 0.101, 0.0745, 0.0004], ["La", "8c", 0.1082, 0.2212, 0.5], ["As", "8c", 0.1259, 0.3939, 0.1117], ["O", "4a", 0, 0, 0.2569], ["O", "8c", 0.0004, 0.1559, 0.7553], ["S", "8c", 0.1325, 0.2784, 0.0021], ["S", "8c", 0.1605, 0.3757, 0.48], ["S", "8c", 0.202, 0.0758, 0.4996]], "relaxed_in": "r²SCAN", "starting_structure": "a calculated one from the Materials Project"}, "ground_state": {"method": "r²SCAN", "program": "dft", "energy_above_hull_meV_per_atom": 0, "magnetic_order": "none"}, "notes_on_the_results": {"notes": ["Without the coupling, neither edge is a threefold level that lies clear of the other bands, so no split-off energy is given.", "Spins at the valence edge: the band's two branches lie within 1 meV of each other. Near Γ they have no splitting that is linear in k, or one with a coefficient under 0.05 eV Å. The fit gives about 0.021, which is too small to be resolved here.", "Spins at the conduction edge: the band's two branches lie within 1 meV of each other. Near the zone-boundary point k = (0, 1, 0) they have no splitting that is linear in k, or one with a coefficient under 0.05 eV Å. The fit gives about 0.014, which is too small to be resolved here."]}, "run_times": {"this_property": ["r²SCAN+SOC single point with band energies (30 atoms, 16 k-points, with a search for the band edges over many further k-points): 4.2 min on 16 vCPUs (AMD EPYC)."]}}